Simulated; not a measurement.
{"property": "core-level binding energies and their shifts (XPS)", "surface": "hydroxylated hexagonal La₂O₃(0001), with 10.0 OH per nm²", "species": "What this step leaves on the surface.", "step": "First ligand exchange, on hydroxylated hexagonal La₂O₃(0001), with 10.0 OH per nm²: Zr(NEtMe)₄ binds at O–H and loses NEtMe as HNEtMe", "equation": "O–H* + Zr(NEtMe)₄ → O–Zr(NEtMe)₃* + HNEtMe", "notation": "A star marks what is bound to the surface. NEtMe is ethylmethylamido.", "molecules": ["Zr(NEtMe)₄, tetrakis(ethylmethylamido)zirconium (TEMAZ)", "HNEtMe, ethylmethylamine"], "structure_from": "r²SCAN+rVV10 in our DFT code relaxed it, after a search with a learned potential. In that functional the step's energy is -2.48 eV, where a negative one is downhill. That doesn't show that the step occurs, and the product may have lower forms.", "series": ["Core levels after a step on several surfaces: Zr(NEtMe)₄ binds at X–H and loses NEtMe as HNEtMe, changing the surface", "Core levels after a step on hydroxylated hexagonal La₂O₃(0001), with 10.0 OH per nm²: M(NEtMe)₄ binds at O–H and loses NEtMe as HNEtMe, changing the central atom M", "Core levels after a step on hydroxylated hexagonal La₂O₃(0001), with 10.0 OH per nm²: ZrL₄ binds at O–H and loses L as HL, changing the ligand L", "Core levels after a step on hydroxylated hexagonal La₂O₃(0001), with 10.0 OH per nm²: Zr(NEtMe)₄ loses one NEtMe after another, the first as it arrives from the gas, changing the number of ligands already lost"], "slab": "The slab was cut from the bulk crystal, with 2 layers of five planes, of which the lowest is held. Water was split on it, at places that were sought with the learned potential PET-MAD and ranked in r²SCAN+rVV10. Its top layer is an oxyhydroxide, with one OH in twelve buried. Its back is bare and relaxed. Here its cell has 60 O, 36 La, 35 H, Zr, 9 C and 3 N in all, on 1.20 nm², which makes 0.83 of the added species per nm². The ending has many forms. This is the lowest that a search found in this cell, and an adsorbate may bring about a lower one. The clean face is metastable, as a rearranged form of a slab of 108 atoms lies about 0.2 eV lower in r²SCAN+rVV10.", "definition": "A binding energy is the energy that takes one electron out of that atom's core shell, with the other electrons relaxed and the nuclei held, as in the main line of an X-ray photoelectron spectrum (XPS). It counts from the clean face's vacuum level, with the substrate's own lines held where they are on the clean face, as spectra are aligned in practice. A measured spectrum counts from the sample's Fermi level, and so lies several eV lower, so it's the distances between the lines here, the substrate's included, that compare with one. A shift is this line less the other, so that a positive one is a higher binding energy. Its initial-state part is the change in the depth of the shell's Kohn–Sham level without a hole, and its final-state part is the rest, which is negative where the hole is better screened. Satellites, multiplets and vibrations are left out.", "method": "Plane-wave PAW DFT in VASP 6.6.1, in r²SCAN, HSE06 and PBEsol, all on that one structure, with a cutoff of 450 eV, real-space projectors, Gaussian smearing of 0.05 eV, the Γ point, and the Coulomb kernel cut off across the vacuum. The PAW files are O, La, H, Zr_sv, C and N_GW. Each energy is the difference of two self-consistent total energies, with and without the hole (ΔSCF). The hole is spherical and has no spin, and the rest of the core is frozen. The runs have no spin. The electron leaves the slab. Our own classical correction turns the thin slab, with a hole in every cell, into a thick solid with one hole. It treats the hole as a charge in a layered dielectric (after Komsa and Pasquarello, Phys. Rev. Lett. 110, 095505, 2013), whose permittivity is the slab's own answer to a field in r²SCAN. With a hole the bands' fillings are held, with few or no empty bands, so VASP's warnings of too few bands and of their order are expected. The energy is minimised until a step gains under 3 meV, or for at most 16 steps (twice, if those still gain over 30), in PBEsol from the ground state's orbitals, and then in each other functional from the last one's. That aims at the state which grows out of the ground state, though where the hole pulls an empty level down, electrons can drift into it. Charges are Bader's, from critic2, and count the hole's own. They're only a rough guide to a shift, since a hole makes its atom's basin swell, and the border between two atoms of one element moves easily. So a species' gain of Bader electrons overstates what the hole draws from the slab, most of all where its atom is bonded to the surface. A bond here is a distance within about 0.4 Å of the sum of two covalent radii.", "scale": "The calculation gives only differences, so each functional is made to match one measured line of each element, which no shift depends on: Zr 3d5/2 at 178.8 eV from the Fermi level in zirconium (as given by the X-Ray Data Booklet), with HSE06 made to match r²SCAN on ZrCl4 gas instead; N 1s at 405.52 eV in NH3 gas (as given by Jana and Herbert, 2023); C 1s at 290.84 eV in CH4 gas (as given by Wang and Chong, 2025); O 1s at 539.9 eV in H2O gas (as given by Ozaki et al., 2016). ", "known_errors": "Our lab check was on OH, water and small molecules on oxides, half of them on TiO₂. r²SCAN missed 14 measured shifts between two lines of one element in one sample by 0.30 eV on average, or 11% of their mean size (HSE06 by 0.31 eV and PBEsol by 0.29 eV), and by 1.1 at most, and had the right sign in 14 of the 14 of 0.2 eV or more. It missed 4 distances between lines of unlike elements by 0.34 eV on average, or 0.16% (HSE06 by 0.26 eV and PBEsol by 0.53 eV), and by 0.5 at most. That met our own marks. It had no case like this one, with such a species on this sort of substrate, so these values' errors may be larger. A transition metal's own line in a compound is less sure: r²SCAN missed 6 measured shifts of Ti, Cr, Fe and Co between gases by 0.45 eV on average, or 18% (HSE06 by 0.30 eV). The scale of Zr is set in a metallic crystal, and carries over to other materials less well. On such scales r²SCAN's binding energies of gases were off from measurements by -0.1 to +0.1 eV for Sn, -1.2 to -0.3 eV for Ti, -1.1 to -0.3 eV for Cr, +0.3 to +0.4 eV for Fe and +0.2 to +0.9 eV for Co (at most 0.3%), and no other element was tested. A distance between such a line and another element's has that error too, and shifts between like compounds should be surer. On the molecules by which we chose the PAW files, r²SCAN's shifts differed on average from those of all-electron PySCF, whose whole core relaxes, by 0.05 eV for Zr (2%; 4 molecules; 0.05 eV in the final-state part alone), 0.04 eV for N (1%; 8 molecules; 0.02 eV in the final-state part alone), 0.05 eV for C (1%; 10 molecules; 0.03 eV in the final-state part alone) and 0.03 eV for O (2%; 8 molecules; 0.05 eV in the final-state part alone). In tests on a few insulators and semiconductors, a line moved by 0.03 eV on average and 0.16 at most with the holes twice as far apart, at the same coverage (21 holes, in PBEsol); by 0.03 eV on average and 0.10 at most with a thicker slab (9 holes, in PBEsol); by 0.01 eV on average and 0.08 at most with a finer k-mesh (15 holes, in PBEsol); by 0.03 eV on average and 0.13 at most with a cutoff of 600 eV and exact projectors (9 holes, in r²SCAN). Between our thin slabs of one compound, the distance of the substrate's own lines from each other varies by up to about 0.4 eV (0.7 in SrTiO₃). No shift of a surface species from a free molecule was checked against measurements, and such a one also has the error of the face's vacuum level. The lines are for this coverage, and include the field of the species in the other cells. In three PBEsol tests outside metals, a quarter of the coverage moved a line by 0.14 to 0.37 eV, or 14 to 27% of the species' change to the vacuum level. A line also depends on its structure: bonds 0.02 Å shorter moved one molecule's Hf 4f by 0.22 eV.", "not_calculated": "La's line, which charge transfer splits in two.", "substrate": {"about": "Its own lines are of a hole on one atom near the clean slab's middle, which is only 6 Å under its outermost atoms, moved by their initial-state shifts to the mean of that element's atoms there.", "doubt": "The energy of the hole in O was slow to settle, so such a line, and the shifts from it, are less sure.", "binding_energy_eV": {"O 1s": {"r²SCAN": 532.08, "HSE06": 532.0, "PBEsol": 532.34}}, "standard_deviation_of_those_atoms'_levels_in_r²SCAN_eV": {"O": 0.11}, "electronic_permittivity_in_the_slab's_middle_in_r²SCAN": 4.2, "change_of_the_vacuum_level_from_the_clean_face's_in_r²SCAN_eV": 0.52}, "lines": [{"line": "Zr 3d5/2", "atom": "Zr1", "which_is": "Zr in C9H24N3Zr, bonded to 3 N, and to 2 O of the surface", "atoms_like_it_with_itself": 1, "bond_lengths_ang": {"N": [2.11, 2.13, 2.18], "surface O": [1.94, 2.22]}, "height_over_the_clean_face's_outermost_heavy_atom_ang": 1.5, "doubt": "Its energy was slow to settle, as La₂O₃'s is without a hole too, and so is a little less sure.", "binding_energy_eV": {"r²SCAN": 184.04, "HSE06": 184.02, "PBEsol": 183.71}, "shifts": [{"from": "free Zr(NEtMe)4's Zr bonded to 4 N", "eV": {"r²SCAN": -1.12, "HSE06": -1.13, "PBEsol": -1.16}, "initial-state_part_in_r²SCAN_eV": -0.48, "final-state_part_in_r²SCAN_eV": -0.64}], "in_r²SCAN": {"bader_charge_without_and_with_the_hole_e": [2.46, 2.43], "species'_gain_of_bader_electrons_with_the_hole": 0.36, "correction_for_the_hole's_images_already_included_eV": 3.4}}, {"line": "N 1s", "atom": "N2", "which_is": "N in C9H24N3Zr, bonded to 2 C and Zr", "atoms_like_it_with_itself": 3, "bond_lengths_ang": {"C": [1.45, 1.46], "Zr": [2.13]}, "hydrogen_bonds": ["accepted from O, 2.04 Å from the H"], "height_over_the_clean_face's_outermost_heavy_atom_ang": 2.4, "doubt": "Its energy was slow to settle, as La₂O₃'s is without a hole too, and so is a little less sure.", "binding_energy_eV": {"r²SCAN": 401.14, "HSE06": 401.19, "PBEsol": 401.29}, "shifts": [{"from": "free Zr(NEtMe)4's N bonded to 2 C and Zr", "eV": {"r²SCAN": -1.51, "HSE06": -1.48, "PBEsol": -1.54}, "initial-state_part_in_r²SCAN_eV": -0.76, "final-state_part_in_r²SCAN_eV": -0.75}], "in_r²SCAN": {"bader_charge_without_and_with_the_hole_e": [-1.3, -1.22], "species'_gain_of_bader_electrons_with_the_hole": 0.17, "range_of_the_like_atoms'_initial-state_shifts_from_this_one_eV": [-0.12, 0.04], "correction_for_the_hole's_images_already_included_eV": 3.46}}, {"line": "C 1s", "atom": "C3", "which_is": "C in C9H24N3Zr, bonded to 2 H, N and C", "atoms_like_it_with_itself": 3, "bond_lengths_ang": {"H": [1.1, 1.11], "N": [1.44], "C": [1.53]}, "height_over_the_clean_face's_outermost_heavy_atom_ang": 2.2, "doubt": "Its energy was slow to settle, as La₂O₃'s is without a hole too, and so is a little less sure.", "binding_energy_eV": {"r²SCAN": 289.43, "HSE06": 289.48, "PBEsol": 289.4}, "shifts": [{"from": "free Zr(NEtMe)4's C bonded to 2 H, N and C", "eV": {"r²SCAN": -1.35, "HSE06": -1.34, "PBEsol": -1.4}, "initial-state_part_in_r²SCAN_eV": -0.41, "final-state_part_in_r²SCAN_eV": -0.94}], "in_r²SCAN": {"bader_charge_without_and_with_the_hole_e": [0.46, -0.72], "species'_gain_of_bader_electrons_with_the_hole": 0.11, "range_of_the_like_atoms'_initial-state_shifts_from_this_one_eV": [-0.29, 0.1], "correction_for_the_hole's_images_already_included_eV": 3.45}}, {"line": "C 1s", "atom": "C4", "which_is": "C in C9H24N3Zr, bonded to 3 H and N", "atoms_like_it_with_itself": 3, "bond_lengths_ang": {"H": [1.09, 1.1, 1.1], "N": [1.45]}, "height_over_the_clean_face's_outermost_heavy_atom_ang": 2.6, "doubt": "Its energy was slow to settle, as La₂O₃'s is without a hole too, and so is a little less sure.", "binding_energy_eV": {"r²SCAN": 289.31, "HSE06": 289.35, "PBEsol": 289.23}, "shifts": [{"from": "free Zr(NEtMe)4's C bonded to 3 H and N (the mean of 4 such atoms, at 290.77 eV in r²SCAN, which lie from 290.72 to 290.89)", "eV": {"r²SCAN": -1.47, "HSE06": -1.45, "PBEsol": -1.51}, "initial-state_part_in_r²SCAN_eV": -0.67, "final-state_part_in_r²SCAN_eV": -0.8}], "in_r²SCAN": {"bader_charge_without_and_with_the_hole_e": [0.38, -0.75], "species'_gain_of_bader_electrons_with_the_hole": 0.12, "range_of_the_like_atoms'_initial-state_shifts_from_this_one_eV": [-0.09, 0.07], "correction_for_the_hole's_images_already_included_eV": 3.49}}, {"line": "C 1s", "atom": "C5", "which_is": "C in C9H24N3Zr, bonded to 3 H and C", "atoms_like_it_with_itself": 3, "bond_lengths_ang": {"H": [1.09, 1.09, 1.09], "C": [1.53]}, "height_over_the_clean_face's_outermost_heavy_atom_ang": 3.8, "doubt": "Its energy was slow to settle, as La₂O₃'s is without a hole too, and so is a little less sure.", "binding_energy_eV": {"r²SCAN": 288.84, "HSE06": 288.87, "PBEsol": 288.8}, "shifts": [{"from": "free Zr(NEtMe)4's C bonded to 3 H and C", "eV": {"r²SCAN": -1.25, "HSE06": -1.23, "PBEsol": -1.29}, "initial-state_part_in_r²SCAN_eV": -0.42, "final-state_part_in_r²SCAN_eV": -0.83}], "in_r²SCAN": {"bader_charge_without_and_with_the_hole_e": [0.03, -1.07], "species'_gain_of_bader_electrons_with_the_hole": 0.13, "range_of_the_like_atoms'_initial-state_shifts_from_this_one_eV": [-0.21, 0.08], "correction_for_the_hole's_images_already_included_eV": 3.63}}, {"line": "O 1s", "atom": "O6", "which_is": "surface O bonded to H and 2 La, and to Zr of the species", "atoms_like_it_with_itself": 1, "bond_lengths_ang": {"H": [0.96], "La": [2.53, 2.68], "species Zr": [2.22]}, "hydrogen_bonds": ["donated to O, 2.21 Å from the H"], "height_over_the_clean_face's_outermost_heavy_atom_ang": 0.1, "doubt": "Its energy was slow to settle, as La₂O₃'s is without a hole too, and so is a little less sure.", "binding_energy_eV": {"r²SCAN": 534.64, "HSE06": 534.63, "PBEsol": 534.62}, "shifts": [{"from": "the substrate's own line", "eV": {"r²SCAN": 2.56, "HSE06": 2.63, "PBEsol": 2.28}, "initial-state_part_in_r²SCAN_eV": 1.4, "final-state_part_in_r²SCAN_eV": 1.16}], "in_r²SCAN": {"bader_charge_without_and_with_the_hole_e": [-1.35, -0.85], "correction_for_the_hole's_images_already_included_eV": 3.24}}, {"line": "O 1s", "atom": "O7", "which_is": "surface O bonded to 2 La, and to Zr of the species", "atoms_like_it_with_itself": 1, "bond_lengths_ang": {"La": [2.5, 2.51], "species Zr": [1.94]}, "height_over_the_clean_face's_outermost_heavy_atom_ang": -0.2, "doubt": "Its energy was slow to settle, as La₂O₃'s is without a hole too, and so is a little less sure.", "binding_energy_eV": {"r²SCAN": 532.72, "HSE06": 532.66, "PBEsol": 532.88}, "shifts": [{"from": "the substrate's own line", "eV": {"r²SCAN": 0.63, "HSE06": 0.65, "PBEsol": 0.54}, "initial-state_part_in_r²SCAN_eV": 0.45, "final-state_part_in_r²SCAN_eV": 0.18}], "in_r²SCAN": {"bader_charge_without_and_with_the_hole_e": [-1.3, -0.8], "correction_for_the_hole's_images_already_included_eV": 3.26}}], "agreement_of_the_functionals": {"shifts_whose_sign_they_agree_on": 7, "shifts_whose_sign_they_disagree_on": 0, "their_mean_span": "0.11 eV, or 7% of the shifts' mean size"}, "clean_face's_top_atoms'_binding_energies_in_r²SCAN_eV": ["O bonded to H and 2 La, 0.0 Å deep: 534.17", "O bonded to H and 3 La, 0.3 Å deep: 534.66", "O bonded to 4 La, 2.4 Å deep: 532.16", "O bonded to 6 La, 3.3 Å deep: 531.82", "O bonded to 5 La, 3.2 Å deep: 531.90"], "structure": {"about": "In Å, with z along the outward normal. The atoms with lines are numbered, and the rest of the species and the slab's nearest atoms follow.", "cell_ang": [[11.786, 0.0, 0.0], [-5.893, 10.207, 0.0], [0.0, 0.0, 27.0]], "atoms": ["Zr1 0.00 0.00 0.00", "N2 0.45 -1.85 0.95", "C3 -2.99 1.02 0.75", "C4 1.80 -2.37 1.10", "C5 2.66 1.35 2.35", "O6 1.67 -0.28 -1.43", "O7 -1.03 -0.02 -1.65", "C -4.12 0.06 1.13", "N -1.67 0.58 1.15", "C -1.45 0.72 2.57", "H -4.23 -0.03 2.21", "H -3.93 -0.94 0.74", "H -5.08 0.41 0.73", "H -2.98 1.13 -0.34", "H -3.22 2.01 1.17", "H -1.61 1.76 2.92", "H -0.42 0.46 2.83", "H -2.10 0.08 3.18", "C -0.85 -4.01 1.17", "C -0.52 -2.62 1.73", "H 0.04 -4.64 1.10", "H -1.29 -3.93 0.18", "H -1.56 -4.52 1.83", "H -1.44 -2.04 1.80", "H -0.15 -2.74 2.77", "H 2.51 -1.71 0.59", "H 1.93 -3.37 0.67", "H 2.09 -2.43 2.16", "C 2.48 1.81 0.90", "N 1.10 1.83 0.44", "C 0.45 3.06 0.84", "H 3.70 1.40 2.66", "H 2.31 0.32 2.47", "H 2.08 1.98 3.04", "H 3.09 1.15 0.27", "H 2.93 2.82 0.80", "H 0.84 3.93 0.29", "H 0.56 3.29 1.91", "H -0.63 3.00 0.65", "H 2.54 0.11 -1.26", "H 0.38 -2.73 -0.89", "H 1.84 2.34 -1.38", "H 4.16 3.52 -0.80", "H -3.64 -0.67 -1.37", "H -1.10 2.63 -1.42", "La -1.67 -1.95 -3.10", "La 0.43 1.05 -3.39", "H -3.51 -3.29 -0.81", "La 2.40 -1.98 -3.16", "H -3.35 3.79 -0.73", "H 4.16 -3.42 -0.79", "O -3.87 -0.52 -2.29", "O 0.39 -3.05 -1.81", "H 4.49 -1.14 -1.36", "O -1.07 2.76 -2.38", "O 4.47 -0.53 -2.12", "La -3.30 1.69 -3.19", "O 2.13 2.49 -2.31", "O -3.47 -3.34 -1.77", "O 0.36 -1.29 -4.07", "O 4.50 3.77 -1.66", "O -3.54 3.90 -1.67", "O -1.82 0.53 -4.66"]}, "run_times": ["the ground state of a slab in VASP, in PBEsol and then r²SCAN and then HSE06, with its answer to a field (144 atoms): 7,616 s on 16 vCPUs (AMD EPYC).", "a core hole of a slab in VASP, in PBEsol and then r²SCAN and then HSE06, 7 runs (144 atoms): 2,391 to 4,035 s each on 16 vCPUs (AMD EPYC)."]}